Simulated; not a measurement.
{"formula": "Cu3Mn3S8", "space_group": "R-3m", "property": "electric field gradients and quadrupole couplings", "method": {"name": "r²SCAN", "program": "dft", "known_error": "In our tests on 74 crystals, none a known magnet or with a U, 83 quadrupole couplings lay typically 10% from the measured ones, but small ones can be far off, and in four salts with nearly degenerate d orbitals Fe's Mössbauer splittings were mostly 1.6 to 3 times too large."}, "notes": ["The gradients are for atoms at rest. Vzz is the tensor's principal value of largest size. A coupling is the size of eQVzz/h, for the isotope's tabulated quadrupole moment Q (Stone, IAEA, INDC(NDS)-0833, 2021). A site's number counts its element's sites in the structure's order.", "The gradients are those of the magnetic state, whose order, uneven filling of the orbitals or slight distortion can give a site a gradient or an asymmetry that the structure's symmetry forbids. Where it makes a site's atoms differ, the largest is given. An NQR line leaves out the hyperfine field of that order, which would split it.", "The remaining notes are on the crystal's structure and ground state.", "Without a U, r²SCAN can turn an insulating sulfide or selenide with moments into a metal, as r²SCAN did GaV₄S₈ in our tests, though most such metals had no gap in HSE06 either.", "r²SCAN can give a metal moments that are too large, or that the real one lacks, and can choose the wrong order."], "caution": "Some of these results are doubtful; see the notes after them.", "structure": {"cell": {"a": 6.929, "c": 17.046}, "sites": [["Cu", "3a", 0, 0, 0], ["Cu", "6c", 0, 0, 0.3789], ["Mn", "9d", 0.5, 0, 0.5], ["S", "6c", 0, 0, 0.2442], ["S", "18h", 0.156, 0.844, 0.0879]], "relaxed_in": "r²SCAN", "starting_structure": "a calculated one from the Alexandria database"}, "values": {"sites": {"Cu1": {"Vzz_1e21_V_per_m2": -0.91, "asymmetry": 0.0, "Vzz_axis": "along c", "isotope": "63Cu", "quadrupole_coupling_size_MHz": 4.82, "highest_NQR_line_MHz": 2.41}, "Cu2": {"Vzz_1e21_V_per_m2": 0.31, "asymmetry": 0.0, "Vzz_axis": "along c (towards a neighbouring S)", "isotope": "63Cu", "quadrupole_coupling_size_MHz": 1.66, "highest_NQR_line_MHz": 0.83}, "Mn": {"Vzz_1e21_V_per_m2": 1.64, "asymmetry": 0.57, "isotope": "55Mn", "quadrupole_coupling_size_MHz": 13.1, "highest_NQR_line_MHz": 3.72}, "S1": {"Vzz_1e21_V_per_m2": 0.45, "asymmetry": 0.0, "isotope": "33S", "quadrupole_coupling_size_MHz": 0.76, "highest_NQR_line_MHz": 0.38}, "S2": {"Vzz_1e21_V_per_m2": -1.78, "asymmetry": 0.04, "isotope": "33S", "quadrupole_coupling_size_MHz": 2.98, "highest_NQR_line_MHz": 1.49}}}, "ground_state": {"method": "r²SCAN", "program": "dft", "energy_above_hull_meV_per_atom": 23, "magnetic_order": "ferrimagnetic"}, "notes_on_the_results": {"notes": ["By Löwdin's projections, Cu1's d orbitals hold 9.51 electrons, and dxy + dx²−y² − (dxz + dyz)/2 − dz² is −0.01, with z along the axis of Vzz; Cu2's d orbitals hold 9.66 electrons, and dxy + dx²−y² − (dxz + dyz)/2 − dz² is −0.01, with z along the axis of Vzz. These counts move charge from anions to cations, so they compare only between sites with like neighbours, and to about 0.03 electron. A positive imbalance makes Vzz more positive, but uneven p orbitals, which aren't counted, often outweigh it.", "At Mn, S1 and S2, a coarser mesh of k-points may change the gradient by up to a quarter, or by 0.04 × 10²¹ V/m² where it is small."]}, "run_times": {"this_property": ["r²SCAN single point with electric field gradients, 2 runs (14 atoms, spin-polarised): 35 s (7×7×7 k-mesh) and 75 s (9×9×9 k-mesh) on 16 vCPUs.", "r²SCAN single point (14 atoms, 392 k-points, spin-polarised): 40 s on 16 vCPUs (AMD EPYC).", "Together these used 40 vCPU-minutes."]}}